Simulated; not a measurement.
{"formula": "TlYCl6", "space_group": "R-3", "property": "relaxed structure and formation energy", "method": {"name": "r²SCAN+rVV10", "program": "our DFT code"}, "notes": ["A learned potential took the relaxation's first steps, and DFT finished it. No distortion of lower symmetry was looked for, except any that an order of spins or orbitals brings, so the crystal may be unstable against one.", "The values with spin–orbit coupling rest on a further run, with no atom moved. All the others leave it out. In our tests on six compounds, our DFT code and VASP differed by 0.01 eV per atom on average in the coupling's effect on the formation energy.", "The hull is built from a list of measured and predicted phases of these elements, in the same method. Most of those were relaxed by a learned potential and then loosely by DFT, which in a few left the potential's cell as it was.", "In our tests the cohesive energies of 22 transition metals missed by 0.4 eV per atom on average, and a compound carries its elements' errors in proportion.", "Without spin–orbit coupling, which lowers free atoms of Tl, Pb, Bi and Po, the cohesive energy is too high.", "Our list of phases has no other structure of this formula, so none was compared.", "The gap of a halide in r²SCAN+rVV10 is typically 25 to 35% too narrow, by our tests."], "structure": {"cell": {"a": 6.388, "c": 17.886}, "sites": [["Tl", "3a", 0, 0, 0], ["Y", "3b", 0, 0, 0.5], ["Cl", "18f", 0.004, 0.3257, 0.7495]], "relaxed_in": "r²SCAN+rVV10", "before_relaxation": {"source": "a calculated one from the Alexandria database", "space_group": "R-3", "cell": {"a": 6.617, "c": 18.066}, "sites": [["Tl", "3a", 0, 0, 0], ["Y", "3b", 0, 0, 0.5], ["Cl", "18f", 0.0027, 0.3394, 0.7501]]}}, "values": {"formation_energy_eV_per_atom": -1.777, "energy_above_hull_meV_per_atom": 44, "cohesive_energy_eV_per_atom": 3.6, "band_gap_eV": 2.43, "gap_is_direct": false, "least_direct_gap_eV": 2.54, "density_g_per_cm3": 3.99, "volume_Å3_per_atom": 26.33, "magnetic_order": "none", "formation_energy_with_spin_orbit_eV_per_atom": -1.766, "band_gap_with_spin_orbit_eV": 2.42, "least_direct_gap_with_spin_orbit_eV": 2.55, "dimensions_of_bonding": 3, "is_polar": false, "nearest_neighbours_Å": {"Tl–Cl": 2.6, "Y–Cl": 2.65}, "neighbours": {"Tl": "6 Cl at 2.60 Å [TlCl₆ octahedron]", "Y": "6 Cl at 2.65 Å [YCl₆ octahedron]", "Cl": "1 Tl at 2.60 Å and 1 Y at 2.65 Å"}, "lowest_mixture_of_other_formulas": [{"formula": "TlCl3", "space_group": "C2/m", "share_of_atoms": 0.5, "formation_energy_eV_per_atom": -0.939, "structure_is_from": "the Materials Project"}, {"formula": "YCl3", "space_group": "Cmcm", "share_of_atoms": 0.5, "formation_energy_eV_per_atom": -2.705, "structure_is_from": "our own calculations"}], "energy_above_that_mixture_meV_per_atom": 44}, "notes_on_the_results": {"notes": ["Through its 6 Cl, Tl shares corners with 6 Y. Through its 6 Cl, Y shares corners with 6 Tl.", "The formation energy is relative to hcp Tl, hcp Y (ferromagnetic in r²SCAN+rVV10, unlike the real metal; the moments lower that metal by about 40 meV per Y atom) and Cl₂ molecules.", "The YCl₃ in the mixture lies 29 meV per atom below a measured form, which is in space group C2/m (COD 1528118).", "No moments survive from a start with parallel spins.", "The band gap is indirect, from Γ to the zone-boundary point k = (0, 0.5, 1). The least direct gap lies at the zone-boundary point k = (0, 0.5, 1). Here k is in the reciprocal axes of the conventional cell."], "on_the_method": {"known_error": "On compounds with a large volume per atom in our tests, it missed measured formation enthalpies by 0.06 eV per atom and volumes by 1.7% on average. Its competing phases and elements may have used any of our builds. Put on one zero, their energies agreed within 0.13 meV per atom in nine of ten, but about one magnetic run in fifty ended in another state."}}, "run_times": {"relaxation_and_ground_state": ["The learned potential PET-MAD, first guess at the structure, which DFT may not use (8 atoms): 17 s on 4 vCPUs (AMD EPYC).", "Our DFT code, r²SCAN+rVV10 single point, 3 runs (8 atoms): from 4 s (3×3×3 k-mesh) to 8 s (6×6×6 k-mesh) on 4 vCPUs (Intel Xeon), summing to 20 s.", "Our DFT code, r²SCAN+rVV10 relaxation (8 atoms, 50 k-points, 5 steps): 8 s on 4 vCPUs (Intel Xeon).", "Our DFT code, r²SCAN+rVV10 single point with band energies, 3 runs (8 atoms, 4×4×4 k-mesh): from 8 s (bands at 25 k-points) to 11 s (bands at 68 k-points) on 4 vCPUs (Intel Xeon), summing to 27 s.", "Our DFT code, r²SCAN+rVV10+SOC single point with band energies (8 atoms, 3×3×3 k-mesh, bands at 10 k-points): 6 s on 16 vCPUs (Intel Xeon).", "Together these used 6.4 vCPU-minutes."]}}